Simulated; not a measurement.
{"formula": "Hf2AuIn", "space_group": "P4/mmm", "property": "optical response and colour of a metal", "method": {"name": "r²SCAN", "program": "dft", "known_error": "In our tests on 21 metals, its reflectance near 633 nm missed the measured one by 4 percentage points in the median, but by 19 to 28 in copper, TiN and AuAl₂, and in an earlier test by 38 in VN."}, "notes": ["The spectrum is that of independent particles, without local fields or spin–orbit coupling. The free electrons' damping isn't calculated, but taken as 0.1 eV. The transitions between bands are smeared by 0.1 eV, and their lifetimes, which would smooth peaks and dips, are left out.", "A reflectance is a flat surface's at normal incidence, and the colour is that of its mirror reflection in daylight. They and ε are means over polarisations. The film is free-standing and has that mean ε, and the sunlight is AM1.5G. The sphere is far smaller than the wavelength, and a value for a range is a mean over photon energy.", "r²SCAN puts the filled d bands of Au too high, so any transitions from them begin too low, in a true metal by some tenths of an eV.", "The lowest plasmon is taken as the first energy at which ε₁ rises through zero with an ε₂ under 2, or under 5 if that zero is sharp. The strongest peak of energy loss can lie far higher. Over 8 eV ε₁ often grazes zero, so the plasmon can be many eV wide, and another zero could have counted. Its energy hasn't been tested against measurement."], "structure": {"cell": {"a": 3.101, "c": 8.393}, "sites": [["Hf", "2g", 0, 0, 0.2348], ["Au", "1c", 0.5, 0.5, 0], ["In", "1d", 0.5, 0.5, 0.5]], "relaxed_in": "r²SCAN", "starting_structure": "a calculated one from the Alexandria database"}, "values": {"unscreened_plasma_energy_of_free_electrons_eV": 4.77, "least_unscreened_plasma_energy_over_polarisations_eV": 4.07, "polarisation_of_plasmon_and_onset": "across c", "lowest_plasmon_eV": 13.31, "interband_onset_eV": null, "reflectance_percent": {"450 nm": 44, "550 nm": 44, "633 nm": 54, "650 nm": 56}, "permittivity_at_633_nm": {"ε1": -4.0, "ε2": 13}, "interband_ε2": {"0.5 eV": 46, "0.75 eV": 47, "1 eV": 43, "1.25 eV": 31, "1.5 eV": 21, "2 eV": 12, "3 eV": 12, "5 eV": 9.7}, "plasmonic_quality_−ε1/ε2_at_633_nm": 0.32, "colour_CIELAB": {"L*": 73, "a*": 6, "b*": 2, "C*": 6}, "sunlight_absorbed_by_an_opaque_piece_percent": 42, "daylight_through_a_10_nm_film_percent": 35, "width_of_hyperbolic_range_eV": 0.0, "absorption_of_a_small_sphere_in_water_um2_per_um3": {"400 to 700 nm": 18, "700 to 1350 nm": 5.6}, "mean_interband_ε2_from_800_to_2500_nm": 38}, "ground_state": {"method": "r²SCAN", "program": "dft", "energy_above_hull_meV_per_atom": 69, "magnetic_order": "none"}, "notes_on_the_results": {"notes": ["The free electrons' plasma energy is 4.77 eV (5.1 across c and 4.1 along c). The plasmon is given for light polarised across c, where the crystal conducts best. That polarisation's ε₁ first rises through zero at 2.18 eV, but with an ε₂ of 12 that is too damped to count as a plasmon. The lowest zero that is sharp, or has little loss, is the plasmon at 13.31 eV.", "Up to 8 eV, the mean ε₂ of the transitions between bands has local peaks of 49 at 0.8 eV and 8.7 at 7.1 eV. For light polarised across c, the ε₂ of the transitions between bands is already over 1 at 0.3 eV, the lowest energy that is looked at, so no onset is given. A clear window, in which it stays under 1 just above the plasmon, is looked for only where the plasmon lies under 5 eV.", "At 633 nm, depending on the polarisation, it reflects 57% across c and 47% along c, a contrast of 10 points.", "The absorption of a small sphere of it in water has no strong, clear peak between 0.5 and 5 eV, but rises to 47 μm² per μm³ by 5 eV. The sphere's plasmon needs ε₁ near −3.5 and a small ε₂.", "From 5.38 eV to 7.11 eV, ε₁ is negative for one polarisation and positive for another, and that is the widest of several such stretches. But to count as hyperbolic it has to be larger in size than ε₂ in both, and no such range is 0.05 eV wide. Within that stretch it comes nearest at 6.48 eV, where ε is −2.7 + 5.6i across c and 2.3 + 7.8i along c."]}, "run_times": {"this_property": ["r²SCAN single point with independent-particle optics (4 atoms, 726 k-points, 363-point k-mesh for the optics, 78 bands, k·p interpolation between the k-points): 41 s on 4 vCPUs (AMD EPYC)."]}}